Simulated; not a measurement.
{"fragment": "CH2CNHC", "formula": "C3H3N", "face": "Ni(111)", "about": "Part of a network of reactions for the thermal atomic layer deposition of Ni on itself. The slab was cut from the crystal at rev-vdW-DF2's lattice (a = 3.497 Å), and is 6.1 Å thick, with its lowest 50% of atoms held. It's a magnet in rev-vdW-DF2, with up to 0.7 μB on an atom, and the learned potentials that proposed its structures take no spin. In rev-vdW-DF2's tests of this slab with Cl, CO and an adatom, a finer k-mesh than the energies' moved an energy of adsorption by up to 0.01 eV (0.8%), a wider cell (where the site was the same) by 0.007 eV (0.4%), and more held layers by 0.01 eV (0.6%), where the percentages are of those energies' mean size. r²SCAN+rVV10 makes the clean slab a stronger magnet than rev-vdW-DF2 does (0.81 μB an atom against 0.65), and can stand apart on it: counted from CH₄ and H₂, it puts a C atom 0.48 eV higher, against at most 0.13 on the pure metals without spin.", "method": "Plane-wave PAW DFT. rev-vdW-DF2 made the structures and vibrations, from starts that learned potentials proposed, and r²SCAN+rVV10, optB88-vdW and RPBE are single points on those structures. optB88-vdW is close kin to rev-vdW-DF2, so their agreement shows little, and RPBE has no dispersion, so it binds large fragments too weakly. A star marks what is adsorbed. Each fragment is alone in its cell on a clean face, where a film that grows is crowded and rough. Energies are electronic, with no zero-point energy unless they say so. The slab is Ni64, with its lowest 32 atoms held, in a cell of 0.85 nm² by 22.5 Å, with a dipole correction. Its k-mesh is 2×2 shifted for structures and 3×3 shifted for energies, which are extrapolated from a Gaussian smearing of 0.2 eV. Each energy had a search for lower electronic states. rev-vdW-DF2's also tested for a magnet, and the other methods have spin only where it found one. Free molecules and solids were relaxed in rev-vdW-DF2 too, in cells and meshes of their own, and each method has one cutoff for them and the slab. Atoms count as bonded within 1.22 times the sum of their covalent radii plus 0.1 Å, and hollows of different stacking aren't told apart. Wavenumbers are with the slab held still, so by the reduced mass the stretch of a bond to one of its atoms is too low, by up to about half where that atom is much the lighter.", "search": "The learned potential PET-MAD relaxed 112 starts, which were made by docking it at random sites. It then tried 64 changes to the lowest. Another learned potential relaxed 144 more starts. DFT relaxed 2 of the proposed structures.", "known_errors": ["Against 9 binding energies of H, O and small molecules on Ru, Rh and Ir, derived from measurements, the mean absolute error was 0.33 eV (29% of the mean size) in rev-vdW-DF2, 0.49 (43%) in r²SCAN+rVV10, 0.33 (29%) in optB88-vdW and 0.29 (25%) in RPBE. In rev-vdW-DF2, all of them were too strong. RPBE's error is mostly that of NH₃ and two alkanes, which it binds too weakly or not at all. In rev-vdW-DF2, 7 differences between them of over 0.2 eV (0.61 on average) were 25% off, and 100% had the right sign. So rev-vdW-DF2 missed our pass mark (0.2 eV and 25%, with differences under 50% off and 85% right in sign). Trends between faces are barely tested. No measured case had a halogen, a precursor or a large ligand, or was on Mo or a compound.", "A random 75 early fragments were searched again, about three times as hard and from another seed. In rev-vdW-DF2 that found a state over 0.1 eV lower (3% of a mean formation energy) in 6 of them, by at most 0.8 eV. The larger ones among them had had about 50 to 65 starts on PET-MAD, where later ones have 112."], "first_starts_that_became_something_else_on_PET-MAD": {"CH2C* + CNH*": 5, "cyclo[CCH2CNH]*": 1, "CCH2CNH*": 1}, "formation_energy_eV": {"reaction": "3 CH4(g) + NH3(g) → CH2CNHC* + 6 H2(g)", "rev-vdW-DF2": 4.25, "r²SCAN+rVV10": 4.8, "optB88-vdW": 4.32, "RPBE": 5.85, "range": "1.60 eV, 33% of their mean size (0.55 eV without RPBE)", "signs": "agree"}, "in_rev-vdW-DF2": {"bonded": "C to 3 Ni (×2); N to 1 Ni; C to 1 Ni", "bonds_to_the_slab_Å": {"C1–Ni(s)": [1.82, 1.83, 1.91], "N2–Ni(s)": [2.16], "C4–Ni(s)": [1.89, 2.21, 2.3], "C5–Ni(s)": [2.05]}, "own_bonds_Å": {"C1–N2": 1.39, "N2–H3": 1.03, "N2–C4": 1.42, "C4–C5": 1.42, "C5–H6": 1.1, "C5–H7": 1.09}, "bader_charge_e": -0.65, "bader_charges_e": {"C1": -0.02, "N2": -1.09, "H3": 0.4, "C4": 0.11, "C5": -0.13, "H6": 0.02, "H7": 0.05}, "work_function_eV": {"clean": 5.33, "with_it": 4.51}, "d_band_centre_of_the_bonded_atoms_when_clean_eV": -1.46, "moment_of_the_cell_μB": {"clean": 41.45, "with_it": 39.16}, "largest_move_of_a_slab_atom_Å": 0.18, "wavenumbers_cm-1": "161 166 226 298 363 397 450 521 608 633 646 845 883 1044 1136 1220 1345 1415 2962 3058 3313", "poses_and_their_eV_above_it_on_the_structures_mesh": [["C to 3 Ni (×2); N to 1 Ni; C to 1 Ni", 0.0], ["C to 3 Ni (×2); N to 1 Ni; C to 1 Ni", 0.03]], "structure_Å": "C1 0.00 0.00 1.18; N2 0.34 -1.05 2.02; H3 -0.28 -1.34 2.78; C4 1.39 -1.92 1.60; C5 1.45 -3.22 2.16; H6 0.65 -3.55 2.85; H7 2.43 -3.67 2.36; Ni(s) -0.16 -1.47 -0.04; Ni(s) -1.34 0.75 0.17; Ni(s) 1.17 0.79 0.03; Ni(s) 1.14 -3.58 0.17; Ni(s) 2.42 -1.39 0.10"}, "run_times": ["a search for a fragment's poses with the learned potential PET-MAD (71 atoms): 717 s on 16 vCPUs (Intel Xeon).", "relaxations with a learned potential, and not DFT (71 atoms): 10 s on one shared H100.", "rev-vdW-DF2 relaxation of a slab, 3 runs (64 to 71 atoms): 78 to 342 s each on 16 vCPUs (AMD EPYC, Intel Xeon).", "rev-vdW-DF2 single point on a slab, with a search for lower electronic states, 3 runs (64 to 71 atoms): 145 to 168 s each on 16 vCPUs (AMD EPYC, Intel Xeon).", "r²SCAN+rVV10 single point on a slab, with a search for lower electronic states, 2 runs (64 to 71 atoms): 550 to 893 s each on 16 vCPUs (Intel Xeon).", "optB88-vdW single point on a slab, with a search for lower electronic states, 2 runs (64 to 71 atoms): 152 to 158 s each on 16 vCPUs (AMD EPYC).", "RPBE single point on a slab, with a search for lower electronic states, 2 runs (64 to 71 atoms): 145 to 316 s each on 16 vCPUs (AMD EPYC, Intel Xeon).", "rev-vdW-DF2 force constants of an adsorbate by finite differences in the DFT code, 2 runs (71 atoms): 910 to 1,130 s each on 16 vCPUs (Intel Xeon)."]}